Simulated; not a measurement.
{"formula": "SrAg2Sn2", "space_group": "P4/nmm", "property": "plasma frequency and Fermi velocity", "method": {"name": "r²SCAN", "program": "The DFT code and BoltzTraP2 26.3.1", "known_error": "In our tests on 28 metals, its plasma frequencies missed the measured ones by 13% in the median and were mostly too high, most of all in the magnets Fe and FeSn, at 1.7 and 2.6 times the measured."}, "notes": ["BoltzTraP2 interpolated the bands from 544 irreducible k-points. The sums over the Fermi surface are at 300 K, without spin–orbit coupling. The plasma frequency is Drude's, unscreened. All electrons are taken to have one mean free path λ, which isn't calculated. Correlations that make electrons heavier are left out."], "values": {"plasma_frequency_eV": 5.18, "rms_fermi_velocity_1e5_m_per_s": 8.22, "resistivity_times_mean_free_path_1e-16_ohm_m2": 15.5, "lowest_plasma_frequency_eV": 4.49, "highest_plasma_frequency_eV": 5.49, "resistivity_times_mean_free_path_along_best_axis_1e-16_ohm_m2": 13.7, "resistivity_times_mean_free_path_along_worst_axis_1e-16_ohm_m2": 21.1}, "structure": {"origin_choice": 2, "cell": {"a": 4.671, "c": 11.689}, "sites": [["Sr", "2c", 0.25, 0.25, 0.2417], ["Ag", "2a", 0.75, 0.25, 0], ["Ag", "2c", 0.25, 0.25, 0.6389], ["Sn", "2b", 0.75, 0.25, 0.5], ["Sn", "2c", 0.25, 0.25, 0.8703]], "relaxed_in": "r²SCAN", "starting_structure": "a calculated one from the Open Quantum Materials Database"}, "ground_state": {"method": "r²SCAN", "program": "dft", "energy_above_hull_meV_per_atom": 21, "magnetic_order": "none"}, "notes_on_the_results": {"notes": ["The plasma frequency is 5.49 eV in the ab plane and 4.49 along c, with a root mean square of 5.18. On their own k-mesh, these sums have 0.39 states per eV and atom at the Fermi level.", "The resistivity times λ is 13.7 × 10⁻¹⁶ Ω m² in the ab plane and 21.1 along c, with a harmonic mean of 15.5.", "The remaining notes are on the crystal's structure and ground state.", "The crystal lies 21 meV per atom above another structure of this formula, a measured one (COD 7209363) in space group I4/mmm."]}, "run_times": {"this_property": ["r²SCAN single point with band energies (10 atoms, 196 k-points, bands at 40 k-points): 25 s on 4 vCPUs (Intel Xeon).", "r²SCAN single point with band energies, 6 runs (10 atoms, 196 k-points): from 14 s (bands at 216 k-points) to 39 s (bands at 320 k-points) on 16 vCPUs, summing to 2.5 min.", "BoltzTraP2, band interpolation and Boltzmann transport, 4 runs (10 atoms): from 4 s (5 bands, 40 irreducible k-points) to 7 s (6 bands, 544 irreducible k-points) on 4 vCPUs (AMD EPYC), summing to 22 s.", "Together these used 43 vCPU-minutes."]}}